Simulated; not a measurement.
{"formula": "Y2NiAu", "space_group": "P2_1/m", "property": "optical response and colour of a metal", "method": {"name": "r²SCAN", "program": "dft", "known_error": "In our tests on 21 metals, its reflectance near 633 nm missed the measured one by 4 percentage points in the median, but by 19 to 28 in copper, TiN and AuAl₂, and in an earlier test by 38 in VN."}, "notes": ["The spectrum is that of independent particles, without local fields or spin–orbit coupling. The free electrons' damping isn't calculated, but taken as 0.1 eV. The transitions between bands are smeared by 0.1 eV, and their lifetimes, which would smooth peaks and dips, are left out.", "A reflectance is a flat surface's at normal incidence, and the colour is that of its mirror reflection in daylight. They and ε are means over polarisations. The film is free-standing and has that mean ε, and the sunlight is AM1.5G. The sphere is far smaller than the wavelength, and a value for a range is a mean over photon energy.", "r²SCAN puts the filled d bands of Au too high, so any transitions from them begin too low, in a true metal by some tenths of an eV.", "The lowest plasmon is taken as the first energy at which ε₁ rises through zero with an ε₂ under 2, or under 5 if that zero is sharp. The strongest peak of energy loss can lie far higher. Over 8 eV ε₁ often grazes zero, so the plasmon can be many eV wide, and another zero could have counted. Its energy hasn't been tested against measurement."], "structure": {"cell": {"a": 5.583, "b": 4.435, "c": 7.609, "beta": 110.68}, "sites": [["Y", "2e", 0.2121, 0.25, 0.4332], ["Y", "2e", 0.2286, 0.25, 0.9261], ["Ni", "2e", 0.6565, 0.25, 0.2903], ["Au", "2e", 0.659, 0.25, 0.7868]], "relaxed_in": "r²SCAN", "starting_structure": "a calculated one from the Alexandria database"}, "values": {"unscreened_plasma_energy_of_free_electrons_eV": 3.99, "least_unscreened_plasma_energy_over_polarisations_eV": 2.99, "polarisation_of_plasmon_and_onset": "in the direction in which the crystal conducts best", "lowest_plasmon_eV": 12.33, "interband_onset_eV": null, "reflectance_percent": {"450 nm": 55, "550 nm": 59, "633 nm": 57, "650 nm": 57}, "permittivity_at_633_nm": {"ε1": -4.5, "ε2": 18}, "interband_ε2": {"0.5 eV": 51, "0.75 eV": 56, "1 eV": 33, "1.25 eV": 26, "1.5 eV": 19, "2 eV": 17, "3 eV": 8.1, "5 eV": 4.4}, "plasmonic_quality_−ε1/ε2_at_633_nm": 0.26, "colour_CIELAB": {"L*": 81, "a*": -2, "b*": 4, "C*": 4}, "sunlight_absorbed_by_an_opaque_piece_percent": 38, "daylight_through_a_10_nm_film_percent": 28, "width_of_hyperbolic_range_eV": 0.0, "absorption_of_a_small_sphere_in_water_um2_per_um3": {"400 to 700 nm": 23, "700 to 1350 nm": 6.1}, "mean_interband_ε2_from_800_to_2500_nm": 37}, "ground_state": {"method": "r²SCAN", "program": "dft", "energy_above_hull_meV_per_atom": 22, "magnetic_order": "none"}, "notes_on_the_results": {"notes": ["The free electrons' plasma energy is 3.99 eV (4.6 along b, 4.2 along c and 3.0 perpendicular to the bc plane). The plasmon is given for light polarised in the direction in which the crystal conducts best. That polarisation's ε₁ first rises through zero at 4.01 eV, but with an ε₂ of 5.9 that is too damped to count as a plasmon. The lowest zero that is sharp, or has little loss, is the plasmon at 12.33 eV.", "Up to 8 eV, the mean ε₂ of the transitions between bands has a local peak of 6.5 at 5.6 eV. For light polarised in the direction in which the crystal conducts best, the ε₂ of the transitions between bands is already over 1 at 0.3 eV, the lowest energy that is looked at, so no onset is given. A clear window, in which it stays under 1 just above the plasmon, is looked for only where the plasmon lies under 5 eV.", "At 633 nm, depending on the polarisation, the reflectance runs from 55 to 60%, a contrast of 5 points.", "Between 0.5 and 5 eV, a small sphere of it in water absorbs with its most prominent peak at 4.05 eV, where its cross-section for each volume is 75 μm² per μm³ and ε is −1.8 + 3.9i for the polarisation that absorbs most. The sphere's plasmon needs ε₁ near −3.5 and a small ε₂.", "From 4.01 eV to 4.89 eV, ε₁ is negative for one polarisation and positive for another, and that is the widest of several such stretches. But to count as hyperbolic it has to be larger in size than ε₂ in both, and no such range is 0.05 eV wide. Within that stretch it comes nearest at 4.70 eV, where ε is −1.5 + 4.9i along b and 1.0 + 3.4i at 9° from c."]}, "run_times": {"this_property": ["r²SCAN single point with independent-particle optics (8 atoms, 324 k-points, 142 bands, k·p interpolation between the k-points): 2.4 min on 4 vCPUs (AMD EPYC)."]}}